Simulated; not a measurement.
{"material": "amorphous La₂Hf₂O₇", "defect": "Mo in place of Hf", "method": "These results are calculated by density functional theory, in the hybrid HSE06 unless a key names another functional. The film is modelled by 6 periodic cells, with no surface, which were chosen from 8 for a low energy and a wide gap. First the learned potential PET-MAD-S 1.6 quenched them from the melt at about 80 K/ps, with springs to keep hot anions from pairing. r²SCAN then aged each by keeping whichever of over 100 local disturbances lowered it, and r²SCAN+rVV10 relaxed it to zero stress. Plain r²SCAN then relaxed its atoms once more. Each site is a random Hf atom of a cell. The film only relaxes about the defect, and isn't melted or annealed with it, so an impurity that was there during growth may be bonded otherwise. Our plane-wave PAW DFT code relaxed each charge at fixed volume and spin, first in r²SCAN (500 eV) from distorted starts and from the neighbouring charges' structures, and then in HSE06 (450 eV) from the best of those, at Γ. Spin–orbit coupling and zero-point motion are left out. Charged cells have Kumagai and Oba's correction, and vertical levels that of Gake et al., both in our own code, with the film's dielectric constants from perturbation theory in r²SCAN, at Γ in one to three of its cells.", "known_error": "In our tests, mostly on vacancies, H and main-group guests in oxides and nitrides, a site's thermodynamic level in HSE06 moved by 0.05 eV in VASP at the same structures (root mean square), by 0.2 in a cell four times as large, and by 0.2 with 60% more starts, which moved a mean of six sites by 0.1. Most hardly moved, and a few by 1 eV or more. Those starts moved HSE06's vertical levels by 0.4 eV, and formation energies in both HSE06 and r²SCAN by 0.2, apart from two sites in Si₃N₄. Where we compared them, HSE06's gaps of such cells lay from about 1.5 eV under measured ones (SiO₂ and AlN) to about 1 over (Nb₂O₅), so whether a level near an edge is in a real film's gap isn't settled.", "check_against_measurements": "In HSE06, eleven vertical levels in amorphous oxides were 0.9 eV from measured absorption, photoemission and detrapping energies (root mean square), which misses our bar of 0.6, though an absorption also has the attraction that these leave out. The error in a change was 1.2 eV, against 2.1 for predicting none. HSE06's thermodynamic levels in two silicate glasses failed against redox potentials in melts: under 80% of pairs were in order, and changes were worse than predicting none. A melt compensates each charge and these cells don't, and the errors follow the defect's charge, by about 1 eV for each unit.", "definitions": "A level is the Fermi level at which two relaxed charges are equal in energy, whatever barrier lies between them. A vertical level keeps the atoms of its first charge, and has no attraction between electron and hole. Each method's edges are its own highest filled and lowest empty levels of the same cell with nothing added. They can be tail states, and they and the film's own traps can lie on the miscoordinated atoms that a fast quench leaves. U is the level at which a charge gains an electron less that at which it loses one. It is given only at sites where every carrier is on or beside the defect, and the spin on the Mo changes in both steps with no bond between anions made or broken, so its mean needn't be the difference of the mean levels. A carrier counts as spread if under about half of it lies in a sphere of 15 atoms' volume. So small a cell can't hold a shallow, hydrogen-like state. A state with no unpaired electron is spin-restricted. Each method has its own state of each charge, which is the lowest that it found, except that one with a spread carrier has to be 0.7 eV lower to count, and one with a carrier trapped elsewhere 0.5 eV. Charges that weren't tried can be lower, as the film itself can trap further carriers. A bond is any contact within 0.45 Å of the covalent radii's sum that no third atom bridges at over 80°. Formation energies have the Fermi level at the method's own valence edge, and exchange atoms with bcc Mo and hcp Hf. They leave out what the glass itself gained, where undoing the defect shows a gain. If the Mo held all the change, its formal valence would be the charge plus 4.", "charges_tried": ["+2", "+1", "0", "−1"], "sites": 6, "levels": [{"charges": "+2/+1", "above_valence_edge_in_hse06_ev": {"mean": 2.29, "standard_deviation": 0.19, "sites": 6}, "below_conduction_edge_in_hse06_ev": {"mean": 3.04, "standard_deviation": 0.19, "sites": 6}, "above_valence_edge_by_site_in_hse06_ev": [2.36, 2.26, 2.08, 2.14, 2.62, 2.28], "above_valence_edge_in_r2scan_ev": {"mean": 1.77, "standard_deviation": 0.2, "sites": 6}}, {"charges": "+1/0", "above_valence_edge_in_hse06_ev": {"mean": 3.05, "standard_deviation": 0.28, "sites": 6}, "below_conduction_edge_in_hse06_ev": {"mean": 2.28, "standard_deviation": 0.28, "sites": 6}, "above_valence_edge_by_site_in_hse06_ev": [3.06, 2.95, 2.78, 2.79, 3.21, 3.52], "above_valence_edge_in_r2scan_ev": {"mean": 2.42, "standard_deviation": 0.29, "sites": 6}}, {"charges": "0/−1", "above_valence_edge_in_hse06_ev": {"mean": 3.65, "standard_deviation": 0.29, "sites": 6}, "below_conduction_edge_in_hse06_ev": {"mean": 1.68, "standard_deviation": 0.28, "sites": 6}, "above_valence_edge_by_site_in_hse06_ev": [3.66, 3.45, 3.51, 3.34, 3.76, 4.15], "above_valence_edge_in_r2scan_ev": {"mean": 2.96, "standard_deviation": 0.26, "sites": 6}}], "vertical_levels": [{"from_charge": "+2", "to_charge": "+1", "above_valence_edge_in_hse06_ev": {"mean": 3.39, "standard_deviation": 0.21, "sites": 6}, "below_conduction_edge_in_hse06_ev": {"mean": 1.95, "standard_deviation": 0.2, "sites": 6}, "above_valence_edge_by_site_in_hse06_ev": [3.41, 3.37, 3.15, 3.22, 3.75, 3.42]}, {"from_charge": "+1", "to_charge": "+2", "above_valence_edge_in_hse06_ev": {"mean": 1.22, "standard_deviation": 0.16, "sites": 6}, "below_conduction_edge_in_hse06_ev": {"mean": 4.11, "standard_deviation": 0.19, "sites": 6}, "above_valence_edge_by_site_in_hse06_ev": [1.26, 1.3, 1.03, 1.09, 1.48, 1.17]}, {"from_charge": "+1", "to_charge": "0", "above_valence_edge_in_hse06_ev": {"mean": 4.25, "standard_deviation": 0.35, "sites": 6}, "below_conduction_edge_in_hse06_ev": {"mean": 1.08, "standard_deviation": 0.35, "sites": 6}, "above_valence_edge_by_site_in_hse06_ev": [4.39, 4.03, 3.9, 4.01, 4.34, 4.86]}, {"from_charge": "0", "to_charge": "+1", "above_valence_edge_in_hse06_ev": {"mean": 1.89, "standard_deviation": 0.24, "sites": 6}, "below_conduction_edge_in_hse06_ev": {"mean": 3.44, "standard_deviation": 0.25, "sites": 6}, "above_valence_edge_by_site_in_hse06_ev": [1.86, 1.85, 1.67, 1.62, 2.05, 2.27]}, {"from_charge": "0", "to_charge": "−1", "above_valence_edge_in_hse06_ev": {"mean": 4.86, "standard_deviation": 0.27, "sites": 6}, "below_conduction_edge_in_hse06_ev": {"mean": 0.48, "standard_deviation": 0.26, "sites": 6}, "above_valence_edge_by_site_in_hse06_ev": [4.87, 4.67, 4.6, 4.81, 4.83, 5.36]}, {"from_charge": "−1", "to_charge": "0", "above_valence_edge_in_hse06_ev": {"mean": 2.47, "standard_deviation": 0.28, "sites": 6}, "below_conduction_edge_in_hse06_ev": {"mean": 2.86, "standard_deviation": 0.27, "sites": 6}, "above_valence_edge_by_site_in_hse06_ev": [2.41, 2.33, 2.42, 2.08, 2.67, 2.89]}], "u_by_charge_in_hse06_ev": {"+1": {"mean": 0.76, "standard_deviation": 0.24, "sites": 6}, "0": {"mean": 0.6, "standard_deviation": 0.08, "sites": 6}}, "states_in_hse06": [{"charge": "+2", "sites_where_it_is_the_lowest_of_the_charges_tried_somewhere_in_the_gap": 6, "sites_by_unpaired_electrons": {"0": 6}, "bonds_of_the_added_Mo": {"O": {"mean_number": 6.0, "mean_length_angstrom": 1.94}}, "formation_energy_in_r2scan_ev": {"mean": 1.3, "standard_deviation": 0.51, "sites": 6}}, {"charge": "+1", "sites_by_where_its_carriers_lie": {"on or beside the defect": 6}, "sites_where_it_is_the_lowest_of_the_charges_tried_somewhere_in_the_gap": 6, "sites_by_unpaired_electrons": {"1": 6}, "sites_by_element_with_most_spin": {"Mo": 6}, "spin_on_the_added_Mo_where_the_state_has_unpaired_electrons": {"mean": 0.77, "standard_deviation": 0.02, "sites": 6}, "bonds_of_the_added_Mo": {"O": {"mean_number": 5.8, "mean_length_angstrom": 1.97}}, "formation_energy_in_r2scan_ev": {"mean": 3.07, "standard_deviation": 0.36, "sites": 6}}, {"charge": "0", "sites_by_where_its_carriers_lie": {"on or beside the defect": 6}, "sites_where_it_is_the_lowest_of_the_charges_tried_somewhere_in_the_gap": 6, "sites_by_unpaired_electrons": {"2": 6}, "sites_by_element_with_most_spin": {"Mo": 6}, "spin_on_the_added_Mo_where_the_state_has_unpaired_electrons": {"mean": 1.52, "standard_deviation": 0.04, "sites": 6}, "bonds_of_the_added_Mo": {"O": {"mean_number": 6.0, "mean_length_angstrom": 2.05}}, "formation_energy_in_r2scan_ev": {"mean": 5.48, "standard_deviation": 0.14, "sites": 6}}, {"charge": "−1", "sites_by_where_its_carriers_lie": {"on or beside the defect": 6}, "sites_where_it_is_the_lowest_of_the_charges_tried_somewhere_in_the_gap": 6, "sites_by_unpaired_electrons": {"3": 6}, "sites_by_element_with_most_spin": {"Mo": 6}, "spin_on_the_added_Mo_where_the_state_has_unpaired_electrons": {"mean": 2.28, "standard_deviation": 0.06, "sites": 6}, "bonds_of_the_added_Mo": {"O": {"mean_number": 6.0, "mean_length_angstrom": 2.12}}, "formation_energy_in_r2scan_ev": {"mean": 8.44, "standard_deviation": 0.26, "sites": 6}}], "film": {"cells": 6, "atoms_in_a_cell": {"Hf": 20, "La": 20, "O": 70}, "atoms_of_all_its_cells_by_number_of_bonds_in_r2scan": {"Hf": {"5": 11, "6": 97, "7": 12}, "La": {"5": 4, "6": 22, "7": 49, "8": 41, "9": 4}, "O": {"2": 1, "3": 117, "4": 283, "5": 19}}, "density_in_r2scan_rvv10_g_per_cm3": 7.65, "static_dielectric_constant_in_r2scan": 21.95, "electronic_dielectric_constant_in_r2scan": 4.19, "gap_in_hse06_ev": 5.33, "gap_in_r2scan_ev": 4.24, "cells_found_to_trap_one_hole_stably_with_nothing_added_in_hse06": "6 of 6", "level_of_that_hole_above_valence_edge_in_hse06_ev": {"mean": 0.78, "standard_deviation": 0.09, "sites": 6}, "cells_found_to_trap_one_electron_stably_with_nothing_added_in_hse06": "6 of 6", "level_of_that_electron_above_valence_edge_in_hse06_ev": {"mean": 4.6, "standard_deviation": 0.2, "sites": 6}}, "run_times": ["a batch of r²SCAN relaxations in our DFT code, 98 runs (110 atoms): 16 to 728 s each on 16 vCPUs (AMD EPYC, Intel Xeon).", "a batch of HSE06 relaxations in our DFT code, 36 runs (110 atoms): 59 to 819 s each on 16 vCPUs (AMD EPYC).", "a batch of HSE06 single points in our DFT code, 6 runs (110 atoms): 816 to 1,060 s each on 16 vCPUs (AMD EPYC)."]}